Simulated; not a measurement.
{"formula": "La2(CN2)NCl", "space_group": "Cmmm", "property": "elastic stiffness", "method": {"name": "r²SCAN, from the stresses under strains of about 1% with the atoms relaxed, at 0 K", "program": "dft", "known_error": "In our tests of r²SCAN on semiconductors and insulators without moments, the bulk modulus was typically 6% from the measured one (167 crystals), and the shear modulus 4%, mostly too high (57)."}, "notes": ["The constants are the independent ones, in Voigt's notation, with x along a and y in the plane of a and b.", "The first three moduli are a polycrystal's, as Hill's means of Reuss's and Voigt's bounds, and they give the sound speeds and the Debye temperature. The hydrostatic bulk modulus is a single crystal's, in the limit of zero pressure. The minimum conductivity is Cahill's estimate of what vibrations alone would carry in the same solid fully disordered, at high temperature, and isn't the crystal's.", "An elastically stable crystal can still have unstable vibrations.", "The remaining notes are on the crystal's structure and ground state.", "The gap in r²SCAN is typically 20 to 30% too narrow, by our tests."], "structure": {"cell": {"a": 9.632, "b": 13.447, "c": 3.945}, "sites": [["La", "4g", 0.2116, 0, 0], ["La", "4j", 0, 0.3619, 0.5], ["C", "4e", 0.25, 0.25, 0], ["N", "4h", 0.3441, 0, 0.5], ["N", "8p", 0.1729, 0.3225, 0], ["Cl", "4j", 0, 0.1227, 0.5]], "relaxed_in": "r²SCAN", "starting_structure": "a measured one from the Crystallography Open Database"}, "values": {"bulk_modulus_GPa": 77.6, "shear_modulus_GPa": 26.4, "young_modulus_GPa": 71.0, "poisson_ratio": 0.35, "elastically_stable": true, "elastic_constants_GPa": {"C11": 111, "C12": 55.1, "C13": 49.0, "C22": 146, "C23": 55.2, "C33": 129, "C44": 15.7, "C55": 15.5, "C66": 37.3}, "density_g_per_cm3": 4.77, "hydrostatic_bulk_modulus_GPa": 77.0, "bulk_modulus_bounds_GPa": [77.0, 78.2], "shear_modulus_bounds_GPa": [23.9, 28.8], "universal_anisotropy_index": 1.0, "bulk_over_shear_modulus": 2.94, "young_moduli_along_x_y_z_GPa": [82.7, 110, 98.9], "linear_compressibilities_along_x_y_z_per_TPa": [5.56, 3.12, 4.32], "longitudinal_sound_speed_km_per_s": 4.86, "transverse_sound_speed_km_per_s": 2.35, "mean_sound_speed_km_per_s": 2.64, "debye_temperature_K": 299, "minimum_lattice_thermal_conductivity_W_per_m_K": 0.77}, "ground_state": {"method": "r²SCAN", "program": "dft", "energy_above_hull_meV_per_atom": 0, "magnetic_order": "none"}, "run_times": {"this_property": ["r²SCAN relaxation in a fixed cell for the elastic constants, 7 runs (14 atoms, 72 k-points): from 10 s (4 steps) to 21 s (5 steps) on 16 vCPUs (AMD EPYC), summing to 96 s."]}}